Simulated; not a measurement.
{"formula": "HfNiPdSn", "space_group": "F-43m", "property": "orbital make-up of the electronic states", "method": {"name": "r²SCAN, with Löwdin's projections of the states", "program": "our DFT code", "known_error": "In our tests on 61 crystals, our DFT code and VASP agreed within 0.05 eV on a centre and 1 point on a share nine times in ten, but another choice of orbitals often changes a share by 10 to 60% of itself, and typically moves a centre by 0.1 eV, or by 0.3 for an early metal's d and 0.7 for a metal's p."}, "notes": ["Our DFT code projects the states on free atoms' orbitals, made orthogonal by Löwdin's method, and our own script averages over energy, so counts and shares are approximate.", "A shell's centre is the mean energy of the middle 80% of its filled states, over all its element's atoms, and its marks are the means around their 10% and 90% points. Its count includes its share of the bonds, so a formally empty shell has one too.", "Energies are from the Fermi level, and states are counted down to −12 eV, or −17 for Hf 5d, Sn 5s and Sn 5p. A shell may have gaps between its marks, so its centre is a mean and needn't be a level. Weight in a distant band can pull a mark far out, and the centre too.", "Densities of states are of both spins, and are converged to about 5%, except beside narrow peaks and in dips. Those at the Fermi level are averaged over about 0.1 eV, so beside a steep edge they take in its tail.", "The rest of the states lies in shells that aren't named, such as most elements' outer s, or in no orbital, as between the atoms. Most metals' empty p shells aren't projected on, so their neighbours' counts and shares take in part of that weight.", "These states are calculated without spin–orbit coupling, which would split Hf 5d and Sn 5p."], "values": {"filled_shells": {"Hf 5d": {"electrons_per_atom": 3.1, "centre_eV": -3.04, "lower_mark_eV": -6.6, "upper_mark_eV": -0.5}, "Ni 3d": {"electrons_per_atom": 8.9, "centre_eV": -1.87, "lower_mark_eV": -3.1, "upper_mark_eV": -0.8}, "Pd 4d": {"electrons_per_atom": 9.3, "centre_eV": -4.07, "lower_mark_eV": -5.4, "upper_mark_eV": -2.0}, "Sn 5s": {"electrons_per_atom": 1.3, "centre_eV": -8.76, "lower_mark_eV": -10.0, "upper_mark_eV": -3.8}, "Sn 5p": {"electrons_per_atom": 3.1, "centre_eV": -3.96, "lower_mark_eV": -6.3, "upper_mark_eV": -0.9}}, "states_at_the_fermi_level_per_eV_per_atom": 0.43, "mean_states_per_eV_per_atom_in_ranges_from_the_fermi_level": {"−1.5 to 0 eV": 0.68, "−0.3 to 0 eV": 0.58, "0 to 0.3 eV": 0.32, "0 to 1.5 eV": 0.32}, "shares_at_the_fermi_level_percent": {"Hf 5d": 36, "Ni 3d": 30, "Sn 5p": 13, "Pd 4d": 11, "Sn 5s": 1, "the rest": 8}, "states_at_the_fermi_level_per_eV_per_atom_of_its_element": {"Hf 5d": 0.62, "Ni 3d": 0.52, "Pd 4d": 0.2, "Sn 5s": 0.018, "Sn 5p": 0.22}}, "structure": {"cell": {"a": 6.41}, "sites": [["Hf", "4a", 0, 0, 0], ["Ni", "4c", 0.25, 0.25, 0.25], ["Pd", "4d", 0.75, 0.75, 0.75], ["Sn", "4b", 0.5, 0.5, 0.5]], "relaxed_in": "r²SCAN", "starting_structure": "a calculated one from the Alexandria database"}, "ground_state": {"method": "r²SCAN", "program": "our DFT code", "energy_above_hull_meV_per_atom": 124, "magnetic_order": "none"}, "notes_on_the_results": {"notes": ["Within 1.5 eV of the Fermi level the density of states, per eV and atom and averaged over about 0.1 eV, is highest (1.26) at −1.05 eV. It stays above half of that from −1.23 to −0.63 eV. Within 1.5 eV of the Fermi level it is lowest (0.14) at −1.40 eV."]}, "run_times": {"this_property": ["Our DFT code, r²SCAN single point with density of states (4 atoms, 10×10×10 k-mesh, 18×18×18 k-mesh for the density of states): 34 s on 4 vCPUs (Intel Xeon)."]}}